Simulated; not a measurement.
{"formula": "Rb3NaTh2S6", "space_group": "C2/m", "property": "relaxed structure and formation energy", "method": {"name": "r²SCAN+rVV10", "program": "our DFT code"}, "notes": ["A learned potential took the relaxation's first steps, and DFT finished it. No distortion of lower symmetry was looked for, except any that an order of spins or orbitals brings, so the crystal may be unstable against one.", "The values with spin–orbit coupling rest on a further run, with no atom moved. All the others leave it out. In our tests on ThN and ThTe, the coupling raised the formation energy by 0.01 eV per atom in our DFT code, but by 0.06 and 0.03 in VASP.", "The hull is built from a list of measured and predicted phases of these elements, in the same method. Most of those were relaxed by a learned potential and then loosely by DFT, which in a few left the potential's cell as it was.", "In our tests the cohesive energies of Th to Cm missed by up to 1 eV per atom.", "A label such as Rb1 counts that element's sites, in the structure's order.", "The formation energy is relative to bcc Rb, bcc Na, fcc Th and orthorhombic S₈.", "Our list of phases has no other structure of this formula, so none was compared.", "Thorium has no stable isotope, so this crystal is radioactive.", "The gap in r²SCAN+rVV10 is typically 20 to 30% too narrow, by our tests."], "values": {"formation_energy_eV_per_atom": -1.955, "energy_above_hull_meV_per_atom": 0, "cohesive_energy_eV_per_atom": 4.85, "band_gap_eV": 3.3, "gap_is_direct": false, "least_direct_gap_eV": 3.32, "density_g_per_cm3": 4.44, "volume_Å3_per_atom": 29.15, "magnetic_order": "none", "formation_energy_with_spin_orbit_eV_per_atom": -1.955, "band_gap_with_spin_orbit_eV": 3.27, "least_direct_gap_with_spin_orbit_eV": 3.29, "dimensions_of_bonding": 3, "is_polar": false, "nearest_neighbours_Å": {"Th–S": 2.8, "Na–S": 2.97, "Rb–S": 3.24}, "neighbours": {"Rb1": "6 S (2 at 3.24 and 4 at 3.39 Å) [RbS₆ octahedron, angles 76 to 104°]", "Rb2": "6 S (2 at 3.29, 2 at 3.33 and 2 at 3.39 Å) [RbS₆ octahedron, angles 75 to 107°]", "Na": "6 S (2 at 2.97 and 4 at 3.02 Å) [NaS₆ octahedron, angles 83 to 97°]", "Th": "6 S at 2.80 Å [ThS₆ octahedron, angles 82 to 94°]", "S1": "2 Th at 2.80 Å, 1 Na at 2.97 Å and 3 Rb (1 at 3.24 and 2 at 3.33 Å)", "S2": "2 Th at 2.80 Å, 1 Na at 3.02 Å and 3 Rb (1 at 3.29 and 2 at 3.39 Å)"}, "shortest_distances_of_other_pairs_Å": {"Rb–Rb": 3.95}, "lowest_mixture_of_other_formulas": [{"formula": "Rb2ThS3", "space_group": "C2/m", "share_of_atoms": 0.75, "formation_energy_eV_per_atom": -1.954, "structure_is_from": "Alexandria"}, {"formula": "Na2ThS3", "space_group": "C2/m", "share_of_atoms": 0.25, "formation_energy_eV_per_atom": -1.911, "structure_is_by_analogy": true}], "energy_above_that_mixture_meV_per_atom": -12}, "structure": {"cell": {"a": 7.295, "b": 12.628, "c": 7.965, "beta": 107.55}, "sites": [["Rb", "2a", 0, 0, 0], ["Rb", "4g", 0, 0.3436, 0], ["Na", "2d", 0, 0.5, 0.5], ["Th", "4h", 0, 0.1675, 0.5], ["S", "4i", 0.2119, 0, 0.696], ["S", "8j", 0.2452, 0.3218, 0.7018]], "relaxed_in": "r²SCAN+rVV10", "before_relaxation": {"source": "a calculated one from the Alexandria database", "space_group": "C2/m", "cell": {"a": 7.375, "b": 12.77, "c": 8.058, "beta": 107.66}, "sites": [["Rb", "2a", 0, 0, 0], ["Rb", "4g", 0, 0.3424, 0], ["Na", "2d", 0, 0.5, 0.5], ["Th", "4h", 0, 0.1674, 0.5], ["S", "4i", 0.2072, 0, 0.6945], ["S", "8j", 0.2463, 0.3199, 0.6987]]}}, "notes_on_the_results": {"notes": ["Through its 6 S, Na shares edges with 6 Th. Through its 6 S, Th shares edges with 3 Na and 3 Th. That count leaves out Rb.", "The relaxed crystal is itself among the listed phases, one from Alexandria.", "No moments survive from a start with parallel spins.", "The band gap is indirect, from the zone-boundary point k = (0.5, 0.5, 0) to the zone-boundary point k = (0.5, 0.5, −0.5). The least direct gap lies at the zone-boundary point k = (0, 1, 0). Here k is in the reciprocal axes of the conventional cell."], "on_the_method": {"known_error": "On compounds with a large volume per atom in our tests, it missed measured formation enthalpies by 0.06 eV per atom and volumes by 1.7% on average. Its competing phases and elements may have used any of our builds. Put on one zero, their energies agreed within 0.13 meV per atom in nine of ten, but about one magnetic run in fifty ended in another state."}}, "run_times": {"relaxation_and_ground_state": ["The learned potential PET-MAD, first guess at the structure, which DFT may not use (12 atoms): 13 s on 4 vCPUs (Intel Xeon).", "Our DFT code, r²SCAN+rVV10 single point, 2 runs (12 atoms): 11 s (3×3×3 k-mesh) and 18 s (30 k-points, spin-polarised) on 4 vCPUs (AMD EPYC).", "Our DFT code, r²SCAN+rVV10 single point (12 atoms, 5×5×5 k-mesh): 9 s on 16 vCPUs (AMD EPYC).", "Our DFT code, r²SCAN+rVV10 relaxation (12 atoms, 30 k-points, 5 steps): 10 s on 16 vCPUs (AMD EPYC).", "Our DFT code, r²SCAN+rVV10 single point with band energies, 2 runs (12 atoms, 24 k-points): 8 s (bands at 70 k-points) and 9 s (bands at 60 k-points) on 16 vCPUs (AMD EPYC).", "Our DFT code, r²SCAN+rVV10 single point with band energies (12 atoms, 24 k-points, bands at 26 k-points): 16 s on 4 vCPUs (AMD EPYC).", "Our DFT code, r²SCAN+rVV10+SOC single point with band energies (12 atoms, 3×3×3 k-mesh, bands at 10 k-points): 8 s on 16 vCPUs (AMD EPYC).", "Together these used 16 vCPU-minutes."]}}